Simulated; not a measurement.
{"formula": "Cu2MgGeSe4", "space_group": "I-42m", "property": "surface energy and band edges", "of": {"face": "(0 0 1)", "termination": "half a plane of Cu, with 2 Se at 1.30 Å beneath it as cut"}, "method": {"name": "r²SCAN on a slab, with HSE06 for the band edges that are marked so", "program": "dft", "known_error": "In our tests on ten faces, ionisation energies were on average 0.4 eV off in HSE06 and 0.8 in r²SCAN, and up to 1.1 and 1.7 too low (MgO), and seven faces' affinities 0.3 and 0.4 eV off on average, and up to 0.9 and 1.2; the surface energy is untested."}, "notes": ["The cut leaves half of one plane on each side, and a face that ends in a whole plane can have very different values.", "The cut breaks 12.2 Cu–Se (2.41 Å) bonds per nm², for the two new faces together.", "The slab is bare and stoichiometric. A learned potential (PET-OMat) chose its cut and starting positions, from which r²SCAN relaxed it, with its middle held. A reconstruction may have been missed.", "The remaining notes are on the crystal's structure and ground state.", "r²SCAN puts Cu's and Ag's filled d levels too high, so such a compound's gap is typically 0.6 to 1.1 eV too narrow, and can close."], "caution": "Some of these results are doubtful; see the notes after them.", "structure": {"cell": {"a": 5.72, "c": 11.06}, "sites": [["Cu", "4d", 0, 0.5, 0.25], ["Mg", "2a", 0, 0, 0], ["Ge", "2b", 0, 0, 0.5], ["Se", "8i", 0.2357, 0.2357, 0.3678]], "relaxed_in": "r²SCAN", "starting_structure": "a calculated one, made by putting other elements into a structure from the Materials Project or the Crystallography Open Database and relaxing it with the learned potential PET-OMat", "slab": {"atoms": 32, "thickness_A": 22.1, "surface_cell": {"a": 5.72, "b": 5.72, "gamma": 90.0}}}, "values": {"surface_energy_J_per_m2": 0.33, "ionisation_energy_eV": 4.88, "electron_affinity_eV": 4.42, "ionisation_energy_hse06_eV": 5.37, "electron_affinity_hse06_eV": 4.15, "gap_at_face_eV": 0.46, "tensile_surface_stress_averaged_over_directions_N_per_m": 0.1, "outer_atoms_move_out_from_slab_middle_A": {"Cu": -1.13}}, "ground_state": {"method": "r²SCAN", "program": "dft", "energy_above_hull_meV_per_atom": 18, "magnetic_order": "none"}, "notes_on_the_results": {"notes": ["Relaxing moves Cu atoms by up to 1.1 Å, so the values are of a face that has rearranged, and may no longer end as it was cut."]}, "run_times": {"this_property": ["The learned potential PET-OMat, first guess at the structure, which DFT may not use (8 atoms): 10 s on 4 vCPUs (AMD EPYC).", "The learned potential PET-OMat, screening and relaxations of candidate slabs, 4 runs (at most 128 atoms): from 47 s (1 face) to 3.7 min (13 faces) on 16 vCPUs (Intel Xeon), summing to 6.7 min.", "r²SCAN relaxation in a fixed cell (24 atoms, 16 k-points, cell with vacuum, 5 steps): 69 s on 4 vCPUs (Intel Xeon 6975P-C).", "r²SCAN single point, 2 runs: 18 s (8 atoms, 175 k-points) and 38 s (24 atoms, 25 k-points, cell with vacuum) on 4 vCPUs.", "r²SCAN relaxation in a fixed cell, 10 runs (cell with vacuum): from 26 s (32 atoms, 16 k-points, 2 steps) to 3.9 min (64 atoms, 12 k-points, 7 steps) on 16 vCPUs (AMD EPYC), summing to 12 min.", "r²SCAN single point, 23 runs: from 16 s (48 atoms, 6 k-points, cell with vacuum) to 4.1 min (64 atoms, 48 k-points, cell with vacuum) on 16 vCPUs (AMD EPYC), summing to 32 min.", "r²SCAN single point, 10 runs: from 17 s (24 atoms, 9 k-points, cell with vacuum) to 3.1 min (8 atoms, 1,120 k-points) on 4 vCPUs (AMD EPYC), summing to 11 min.", "r²SCAN single point with band energies, 4 runs (cell with vacuum): from 41 s (32 atoms, 25 k-points, bands at 28 k-points) to 3.1 min (64 atoms, 15 k-points, bands at 17 k-points) on 16 vCPUs (AMD EPYC), summing to 7.3 min.", "r²SCAN single point with band energies, 2 runs (8 atoms, bands at 1 k-point): 7 s (75 k-points) and 9 s (5×5×5 k-mesh) on 4 vCPUs (AMD EPYC).", "HSE06 single point with band energies (8 atoms, 75 k-points, bands at 1 k-point): 19 s on 16 vCPUs (AMD EPYC).", "HSE06 single point, 5 runs (cell with vacuum): from 58 s (24 atoms, 9 k-points) to 5.0 min (48 atoms, 6 k-points) on 16 vCPUs (AMD EPYC), summing to 12 min.", "Together these used 20 vCPU-hours.", "These runs were for 7 cuts of its faces together."]}}